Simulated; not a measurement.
{"material": "amorphous Si₅₄Al₃₁P₁₅ oxide", "nominal_atomic_percent": {"Al": 10.62, "O": 65.75, "P": 5.14, "Si": 18.49}, "how_its_cells_were_made": "The learned potential PET-MAD-S 1.6 cooled 6 melts of about 102 atoms (starting temperature 3900 to 4400 K) at 86 to 97 K/ps, with its pressure corrected to DFT's, to 45% of their starting temperature, and then to 300 K in a few ps. VASP, in r²SCAN+rVV10 without spin, then relaxed each glass's atoms and volume at 0 K. Springs kept the hot anions from pairing. So fast a quench leaves more disorder than a real glass has, and the composition may really crystallise or unmix.", "cells": 5, "density": {"method": "The volume that VASP's r²SCAN+rVV10 gave after the learned potential's quench.", "known_error": "It was 4% from the measured density (root mean square) in 45 oxide glasses and dense films.", "g_per_cm3": 2.34}, "thermal_conductivity": {"method": "Calculated by the harmonic theory of Allen and Feldman, in r²SCAN+rVV10 without spin, by our plane-wave PAW DFT code. That relaxed each cell's atoms again at its volume, to 0.003 eV/Å, and found its force constants by perturbation theory, at 500 eV and Γ. They were interpolated to 4×4×4 wavevectors, with the long-ranged forces of the Born charges. A mode's diffusivity sums its couplings to the others by the heat flux, and we gave that sum's delta function a Gaussian's standard deviation of 1.5 meV, which is four spacings of the lower half of the modes. The modes have Bose–Einstein statistics, and the structure is frozen at every temperature. Anharmonicity, the long free paths of sound waves, any electrons' heat and a film's interfaces are left out.", "known_error": "It usually reads low, and it failed its check on films. For about 55 bulk oxide glasses at room temperature, it gave a median 0.8 of the measured value, and 0.65 to 1.1 for eight in ten. About a quarter of those were measured as diffusivities, which we multiplied by our own heat capacities. For 19 oxide and nitride films the median was 0.8 too, but that range was 0.5 to 1.6, and it predicted the changes between one laboratory's films no better than assuming none. In–Zn and In–Ga–Zn oxides read 0.45 to 0.75, and no oxide of Hf or Zr could be checked. Other temperatures are nearly unchecked, and the cold values can be much lower still, as Si₃N₄'s was at 100 K.", "numerical_tests": "In tests on three to fourteen oxide cells each, other k-points, a higher cutoff or HSE06 moved the value at 300 K by under 2%. Twice the atoms moved Al₂O₃'s by 2%, and SiO₂'s by −1 ± 8%. VASP's force constants, with our own sum, agreed within 3% in two cells.", "at_300_k_w_per_m_k": 0.905, "its_standard_error_over_the_cells": 0.03, "by_cell_at_300_k_w_per_m_k": {"1": 0.966, "2": 0.894, "3": 0.877, "4": 0.807, "5": 0.981}, "thermal_diffusivity_at_300_k_mm2_per_s": 0.518, "by_temperature_w_per_m_k": {"100 K": 0.457, "150 K": 0.63, "200 K": 0.751, "250 K": 0.839, "300 K": 0.905, "400 K": 0.996, "500 K": 1.05, "600 K": 1.09}}, "minimum_thermal_conductivity": {"method": "Cahill and Pohl's formula, for comparison, with the speeds of sound from Voigt's averages of VASP's r²SCAN+rVV10 elastic constants. For those a learned potential proposed how the ions follow a strain.", "known_error": "For about 75 oxides and nitrides, the value at 300 K was a median 1.0 times the measured one, and 0.7 to 1.6 for eight in ten. Such cells' Young's moduli average about a fifth under the measured ones, so the speeds are probably a tenth low.", "longitudinal_and_transverse_speeds_km_per_s": [5.92, 3.49], "at_300_k_w_per_m_k": 1.1, "at_high_temperature_w_per_m_k": 1.2}, "thermodynamics": {"method": "Our harmonic sums over the same r²SCAN+rVV10 modes of our DFT code, at constant volume.", "known_error": "They weren't checked against measurements. They leave out anharmonicity, expansion, the glass transition and the configurational entropy.", "heat_capacity_j_per_g_k": {"100 K": 0.266, "150 K": 0.419, "200 K": 0.548, "250 K": 0.656, "300 K": 0.746, "400 K": 0.882, "500 K": 0.975, "600 K": 1.04}, "vibrational_entropy_at_300_k_j_per_k_and_mole_of_atoms": 14.4, "zero_point_energy_mev_per_atom": 102.0}, "vibrations": {"method": "Our sums over the same harmonic r²SCAN+rVV10 modes and Allen–Feldman diffusivities of our DFT code, with the cells pooled. A participation ratio is 1 where all atoms share a mode's energy equally.", "known_error": "They weren't checked against measurements. In four cells of various glasses, VASP's wavenumbers agreed within about 5 cm⁻¹ (root mean square). So small a cell describes the lowest band poorly, and overstates a localised mode's participation ratio.", "columns": ["per cent of the modes", "their mean diffusivity in mm²/s", "per cent of the conductivity at 300 K", "their mean participation ratio at Γ", "per cent of the infrared intensity at Γ, by the Born charges of every cell"], "by_wavenumber_per_cm": {"0 to 100": [6.1, 0.942, 18.1, 0.5, 0.1], "100 to 200": [11.9, 0.79, 28.9, 0.5, 0.4], "200 to 300": [12.0, 0.584, 20.0, 0.48, 1.6], "300 to 400": [13.1, 0.423, 14.1, 0.47, 5.0], "400 to 500": [11.1, 0.304, 7.5, 0.43, 10.8], "500 to 600": [6.7, 0.305, 3.8, 0.39, 4.0], "600 to 700": [6.6, 0.331, 3.3, 0.34, 5.3], "700 to 800": [7.5, 0.223, 2.0, 0.28, 6.3], "800 to 900": [4.2, 0.124, 0.5, 0.16, 6.1], "900 to 1000": [2.3, 0.037, 0.1, 0.06, 6.6], "1000 to 1100": [7.8, 0.158, 0.6, 0.17, 32.4], "1100 to 1200": [7.6, 0.269, 0.8, 0.21, 16.1], "1200 to 1300": [3.0, 0.259, 0.2, 0.13, 5.3], "1300 to 1400": [0.1, 0.019, 0.0, 0.03, 0.1]}}, "dielectric_response": {"method": "Perturbation theory in r²SCAN+rVV10 by our DFT code, on a shifted 2×2×2 mesh, with the ions' part from the harmonic modes at Γ. One soft mode can dominate that part in a cell, so these are medians over every cell.", "known_error": "These weren't themselves checked against measurements. In 356 oxide cells both constants were a median 2% above those of a method in VASP, whose static constant erred by about 25% against measured oxides. That one was 1.6 to 1.8 times too high for five of nine films with much La or Zr, and only 0.4 to 0.6 of the four highest measured constants, those of Nb₂O₅, SrTa₂O₆, LaLuO₃ and a bismuth borate.", "electronic_dielectric_constant": 2.23, "static_dielectric_constant": 4.39, "mean_born_charges_e": {"Al": 2.73, "O": -1.61, "P": 3.54, "Si": 3.17}}, "notes_on_the_results": {"remarks": ["One melt gave no relaxation. The relaxation stalled."]}, "run_times": ["r²SCAN+rVV10 relaxation, perturbation theory with a field and Allen–Feldman sums in our DFT code, 5 runs (100 to 102 atoms): 376 to 585 s each on 16 vCPUs (AMD EPYC, Intel Xeon)."]}